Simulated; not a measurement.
{"formula": "RhCu", "space_group": "Pmmn", "property": "optical response and colour of a metal", "method": {"name": "r²SCAN", "program": "dft", "known_error": "In our tests on 21 metals, its reflectance near 633 nm missed the measured one by 4 percentage points in the median, but by 19 to 28 in copper, TiN and AuAl₂, and in an earlier test by 38 in VN."}, "notes": ["The spectrum is that of independent particles, without local fields or spin–orbit coupling. The free electrons' damping isn't calculated, but taken as 0.1 eV. The transitions between bands are smeared by 0.1 eV, and their lifetimes, which would smooth peaks and dips, are left out.", "A reflectance is a flat surface's at normal incidence, and the colour is that of its mirror reflection in daylight. They and ε are means over polarisations. The film is free-standing and has that mean ε, and the sunlight is AM1.5G. The sphere is far smaller than the wavelength, and a value for a range is a mean over photon energy.", "r²SCAN puts the filled d bands of Cu too high, so any transitions from them begin too low, in a true metal by some tenths of an eV.", "The lowest plasmon is taken as the first energy at which ε₁ rises through zero with an ε₂ under 2, or under 5 if that zero is sharp. The strongest peak of energy loss can lie far higher. Over 8 eV ε₁ often grazes zero, so the plasmon can be many eV wide, and another zero could have counted. Its energy hasn't been tested against measurement."], "caution": "The crystal's structure or ground state is in some doubt; see the notes after the results.", "values": {"unscreened_plasma_energy_of_free_electrons_eV": 5.13, "least_unscreened_plasma_energy_over_polarisations_eV": 4.29, "polarisation_of_plasmon_and_onset": "along a", "lowest_plasmon_eV": 23.18, "interband_onset_eV": null, "reflectance_percent": {"450 nm": 67, "550 nm": 68, "633 nm": 71, "650 nm": 71}, "permittivity_at_633_nm": {"ε1": -16, "ε2": 28}, "interband_ε2": {"0.5 eV": 113, "0.75 eV": 74, "1 eV": 63, "1.25 eV": 57, "1.5 eV": 42, "2 eV": 26, "3 eV": 14, "5 eV": 5.5}, "plasmonic_quality_−ε1/ε2_at_633_nm": 0.59, "colour_CIELAB": {"L*": 86, "a*": 1, "b*": 1, "C*": 2}, "sunlight_absorbed_by_an_opaque_piece_percent": 28, "daylight_through_a_10_nm_film_percent": 16, "width_of_hyperbolic_range_eV": 0.0, "absorption_of_a_small_sphere_in_water_um2_per_um3": {"400 to 700 nm": 12, "700 to 1350 nm": 2.7}, "mean_interband_ε2_from_800_to_2500_nm": 66}, "structure": {"origin_choice": 2, "cell": {"a": 2.647, "b": 4.311, "c": 4.497}, "sites": [["Rh", "2a", 0.25, 0.25, 0.0755], ["Cu", "2b", 0.25, 0.75, 0.4271]], "relaxed_in": "r²SCAN", "starting_structure": "a calculated one from the Alexandria database"}, "ground_state": {"method": "r²SCAN", "program": "dft", "energy_above_hull_meV_per_atom": 62, "magnetic_order": "none"}, "notes_on_the_results": {"notes": ["The free electrons' plasma energy is 5.13 eV (6.1 along a, 4.8 along b and 4.3 along c). The plasmon is given for light polarised along a, where the crystal conducts best. That polarisation's ε₁ first rises through zero at 8.96 eV, but with an ε₂ of 2.3 that is too damped to count as a plasmon. With such a loss a zero counts only if its width is under a fifth of its energy, and this one's width is more than that energy. The lowest zero that is sharp, or has little loss, is the plasmon at 23.18 eV.", "For light polarised along a, the ε₂ of the transitions between bands is already over 1 at 0.3 eV, the lowest energy that is looked at, so no onset is given. A clear window, in which it stays under 1 just above the plasmon, is looked for only where the plasmon lies under 5 eV.", "At 633 nm, depending on the polarisation, it reflects 69% along a, 75% along b and 68% along c, a contrast of 8 points by the unrounded values.", "The absorption of a small sphere of it in water has no strong, clear peak between 0.5 and 5 eV, but rises to 95 μm² per μm³ by 5 eV. The sphere's plasmon needs ε₁ near −3.5 and a small ε₂.", "From 0.74 eV to 1.31 eV, ε₁ is negative for one polarisation and positive for another. But to count as hyperbolic it has to be larger in size than ε₂ in both, and no such range is 0.05 eV wide. Within that stretch it comes nearest at 1.00 eV, where ε is −47 + 66i along a, 19 + 63i along b and −27 + 70i along c.", "The remaining notes are on the crystal's structure and ground state.", "Another structure of this formula, one from Alexandria in space group P4/nmm, lies 27 meV per atom below the crystal."]}, "run_times": {"this_property": ["r²SCAN single point with independent-particle optics (4 atoms, 1,176 k-points, 588-point k-mesh for the optics, 65 bands, k·p interpolation between the k-points): 37 s on 4 vCPUs (Intel Xeon)."]}}